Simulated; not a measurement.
{"formula": "Ir2Ga", "space_group": "P2/m", "property": "optical response and colour of a metal", "method": {"name": "r²SCAN", "program": "dft", "known_error": "In our tests on 21 metals, its reflectance near 633 nm missed the measured one by 4 percentage points in the median, but by 19 to 28 in copper, TiN and AuAl₂, and in an earlier test by 38 in VN."}, "notes": ["The spectrum is that of independent particles, without local fields or spin–orbit coupling. The free electrons' damping isn't calculated, but taken as 0.1 eV. The transitions between bands are smeared by 0.1 eV, and their lifetimes, which would smooth peaks and dips, are left out.", "A reflectance is a flat surface's at normal incidence, and the colour is that of its mirror reflection in daylight. They and ε are means over polarisations. The film is free-standing and has that mean ε, and the sunlight is AM1.5G. The sphere is far smaller than the wavelength, and a value for a range is a mean over photon energy.", "The lowest plasmon is taken as the first energy at which ε₁ rises through zero with an ε₂ under 2, or under 5 if that zero is sharp."], "structure": {"cell": {"a": 4.626, "b": 2.804, "c": 6.572, "beta": 98.6}, "sites": [["Ir", "1a", 0, 0, 0], ["Ir", "1e", 0.5, 0.5, 0], ["Ir", "2m", 0.2669, 0, 0.6545], ["Ga", "2n", 0.2258, 0.5, 0.3223]], "relaxed_in": "r²SCAN", "starting_structure": "a calculated one from the Alexandria database"}, "values": {"unscreened_plasma_energy_of_free_electrons_eV": 5.86, "least_unscreened_plasma_energy_over_polarisations_eV": 4.78, "polarisation_of_plasmon_and_onset": "in the direction in which the crystal conducts best", "lowest_plasmon_eV": null, "interband_onset_eV": null, "reflectance_percent": {"450 nm": 55, "550 nm": 59, "633 nm": 61, "650 nm": 62}, "permittivity_at_633_nm": {"ε1": -3.3, "ε2": 27}, "interband_ε2": {"0.5 eV": 47, "0.75 eV": 39, "1 eV": 33, "1.25 eV": 33, "1.5 eV": 30, "2 eV": 26, "3 eV": 16, "5 eV": 9.1}, "plasmonic_quality_−ε1/ε2_at_633_nm": 0.12, "colour_CIELAB": {"L*": 81, "a*": 1, "b*": 4, "C*": 4}, "sunlight_absorbed_by_an_opaque_piece_percent": 37, "daylight_through_a_10_nm_film_percent": 18, "width_of_hyperbolic_range_eV": 0.0, "absorption_of_a_small_sphere_in_water_um2_per_um3": {"400 to 700 nm": 13, "700 to 1350 nm": 4.1}, "mean_interband_ε2_from_800_to_2500_nm": 35}, "ground_state": {"method": "r²SCAN", "program": "dft", "energy_above_hull_meV_per_atom": 32, "magnetic_order": "none"}, "notes_on_the_results": {"notes": ["The free electrons' plasma energy is 5.86 eV (6.7 along b, 5.9 at 3° from a and 4.8 nearly perpendicular to the ab plane). The plasmon is given for light polarised in the direction in which the crystal conducts best. That polarisation's ε₁ first rises through zero at 3.10 eV, but with an ε₂ of 14 that is too damped to count as a plasmon. That polarisation has no plasmon up to 24 eV.", "For light polarised in the direction in which the crystal conducts best, the ε₂ of the transitions between bands is already over 1 at 0.3 eV, the lowest energy that is looked at, so no onset is given.", "At 633 nm, by axis, ε is −6.7 + 21i along b, −5.3 + 25i at 21° from a and 2.2 + 34i at 13° from c.", "The absorption of a small sphere of it in water has no strong, clear peak between 0.5 and 5 eV, but rises to 55 μm² per μm³ by 5 eV. The sphere's plasmon needs ε₁ near −3.5 and a small ε₂.", "From 0.90 eV to 2.05 eV, ε₁ is negative for one polarisation and positive for another, and that is the widest of several such stretches. But to count as hyperbolic it has to be larger in size than ε₂ in both, and no such range is 0.05 eV wide. Within that stretch it comes nearest at 1.54 eV, where ε is −10 + 30i along b and 9.5 + 32i at 20° from c."]}, "run_times": {"this_property": ["r²SCAN single point with independent-particle optics (6 atoms, 700 k-points, 350-point k-mesh for the optics, 96 bands, k·p interpolation between the k-points): 92 s on 4 vCPUs (AMD EPYC)."]}}